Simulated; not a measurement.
{"series": "Loss of OH from MF4(OH) as a radical, in the gas", "what_changes": "the central atom, M", "about": "These values are gathered from the members' own records, and the series may have further members that aren't given here. A pair of members is compared in the methods that have both. The methods disagree on it if two put it in opposite orders, each by more than any stated margin, and it's otherwise too close to tell if one is within that margin. Signs are counted likewise. A percentage is null where the mean size is within the margin. Agreement between methods doesn't show that they're right.", "quantities": [{"quantity": "the reaction's enthalpy at 298 K, in kJ/mol", "methods_and_checks": ["Single points, in Gaussian bases, on PBE0-D3(BJ) structures, with shared vibrational and spin–orbit terms. CCSD(T) is in a triple-zeta basis, with MP2's correction to quadruple zeta. A member may never have been made. The check that follows covers only the members that are marked as within it. On 30 measured transition metals' bond enthalpies (nearly all to F, Cl or methyl, and none of them to Zr or Hf), ωB97M-V is off by a mean of 18 kJ/mol (4.8%), and passes the marks that were set beforehand."], "members": [{"member": "NbF4(OH)", "ωB97M-V": 412.3, "PBE0-D3(BJ)": 407.9, "r²SCAN-D4": 429.0, "ωB97M(2)": 422.5, "CCSD(T)": 418.7}, {"member": "TaF4(OH)", "ωB97M-V": 478.2, "PBE0-D3(BJ)": 470.3, "r²SCAN-D4": 480.1, "ωB97M(2)": 485.3, "CCSD(T)": 488.2}, {"member": "MoF4(OH)", "ωB97M-V": 323.9, "PBE0-D3(BJ)": 323.6, "r²SCAN-D4": 354.7, "ωB97M(2)": 339.7, "CCSD(T)": 331.1}], "agreement": {"margin": 4.0, "all methods": {"on_each_member's_sign": {"agree": 3, "disagree": 0}, "on_each_pair's_order": {"agree": 3, "disagree": 0}}, "PBE0-D3(BJ) against ωB97M-V": {"on_each_member's_sign": {"agree": 3, "disagree": 0}, "on_each_pair's_order": {"agree": 3, "disagree": 0}, "mean_difference": -4.2, "mean_absolute_difference_as_percent_of_the_mean_size": 1.0, "mean_absolute_difference_in_changes_between_members_as_percent_of_their_mean_size": 4.9}, "r²SCAN-D4 against ωB97M-V": {"on_each_member's_sign": {"agree": 3, "disagree": 0}, "on_each_pair's_order": {"agree": 3, "disagree": 0}, "mean_difference": 16.5, "mean_absolute_difference_as_percent_of_the_mean_size": 4.1, "mean_absolute_difference_in_changes_between_members_as_percent_of_their_mean_size": 18.7}, "ωB97M(2) against ωB97M-V": {"on_each_member's_sign": {"agree": 3, "disagree": 0}, "on_each_pair's_order": {"agree": 3, "disagree": 0}, "mean_difference": 11.0, "mean_absolute_difference_as_percent_of_the_mean_size": 2.7, "mean_absolute_difference_in_changes_between_members_as_percent_of_their_mean_size": 5.6}, "CCSD(T) against ωB97M-V": {"on_each_member's_sign": {"agree": 3, "disagree": 0}, "on_each_pair's_order": {"agree": 3, "disagree": 0}, "mean_difference": 7.87, "mean_absolute_difference_as_percent_of_the_mean_size": 1.9, "mean_absolute_difference_in_changes_between_members_as_percent_of_their_mean_size": 2.3}}}, {"quantity": "the length of the bond that breaks, in Å", "methods_and_checks": ["Relaxed in PBE0-D3(BJ), in the DFT code. On 33 measured gas-phase bond lengths, PBE0-D3(BJ) is off by a mean of 0.009 Å (0.5%), and passes the marks that were set beforehand."], "members": [{"member": "NbF4(OH)", "PBE0-D3(BJ)": 1.862}, {"member": "TaF4(OH)", "PBE0-D3(BJ)": 1.867}, {"member": "MoF4(OH)", "PBE0-D3(BJ)": 1.835}]}]}